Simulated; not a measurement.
{"step": "H2* → 2 H*", "covered_by": "acac*, 4 in the cell, or 2.4 a nm²", "abbreviations": {"acac": "acetylacetonate, C5H7O2"}, "face": "Ru(10-15)", "about": "Part of a network of reactions for the thermal atomic layer deposition of Ru on itself. The slab was cut from the crystal at rev-vdW-DF2's lattice (a = 2.711, c = 4.276 Å), and is 7.2 Å thick, with its lowest 50% of atoms held. It has narrow (0001) terraces, between steps of both close-packed sorts. In rev-vdW-DF2's tests of this slab with Cl, CO and an adatom, a finer k-mesh than the energies' moved an energy of adsorption by up to 0.01 eV (0.6%), a wider cell (where the site was the same) by 0.01 eV (0.6%), and more held layers by 0.13 eV (7.0%), where the percentages are of those energies' mean size.", "method": "Plane-wave PAW DFT in our DFT code. rev-vdW-DF2 made the structures and vibrations, from starts that learned potentials proposed, and r²SCAN+rVV10, optB88-vdW and RPBE are single points on those structures. optB88-vdW is close kin to rev-vdW-DF2, so their agreement shows little. RPBE has no dispersion, so it binds large fragments too weakly, to the slab and to each other. A star marks what is adsorbed. Energies are electronic, with no zero-point energy unless they say so. PET-MAD ran with D3 dispersion. The slab is Ru100, with its lowest 50 atoms held, in a cell of 1.69 nm² by 25 Å, with a dipole correction. Its k-mesh is 2×2 shifted for structures and 2×2 shifted for energies, which are extrapolated from a Gaussian smearing of 0.2 eV. Each energy had a search for lower electronic states. rev-vdW-DF2's also tested for a magnet, and the other methods have spin only where it found one. In a bond or a structure the slab's atoms are marked (s) and the layer's (l), and z is from the slab's highest atom under the layer alone. Atoms count as bonded within 1.22 times the sum of their covalent radii plus 0.1 Å, and hollows of different stacking aren't told apart. Wavenumbers are with the slab held still, so by the reduced mass the stretch of a bond to one of its atoms is too low, by up to about half where that atom is much the lighter. The layer is held still too, so the stretch of a heavy atom's bond to one of its light atoms can be several times too low. The layer's copies are spectators, and whatever the equation names is added to them. Every structure has that same count, which stay whole on the slab but are arranged anew, and its energy is taken against the layer alone, as its own search arranged it, which needn't be the lowest way. What is added can squeeze the spectators into the rest of a small cell, which can cost more than on a wide face at this coverage. Only a metal atom that is added, bare or in a complex, may bond to spectators, and not if one of its ligands is their like. Any other bond to one counts as another species, and so as another step. Whether such a layer would form, or last at a process's temperature, isn't tested here. Each reactant and product is at its lowest found, in a cell of its own with the whole layer. But H2* was sought by landing the free molecule, so a lower form may lie behind a barrier. A path may pass through such a form, and the values still count from the given one.", "the_layer_alone_in_rev-vdW-DF2": {"copies_by_their_bonds": {"C to 1 Ru (×2); O to 1 Ru; O to 2 Ru": 1, "C to 1 Ru; C to 2 Ru; O to 1 Ru (×2)": 1, "O to 2 Ru (×2)": 1, "C to 1 Ru (×3); O to 1 Ru (×2)": 1}}, "search": "The learned potential PET-MAD began 18 scans and 40 guesses with the bonds half made, tried tops in 64 further arrangements of the spectators, and refined the lowest. DFT tried 3 of its lowest paths, and a lower one may exist. Moves between sites, of the spectators too, are taken to be faster than the step.", "known_errors": ["Against 15 barriers of small molecules on Ru, Rh, Ir and NiAl, derived from measurements (three are those of functionals that match molecular beams, one of them RPBE), the mean absolute error was 0.41 eV (46% of the mean size) in rev-vdW-DF2, 0.50 (55%) in r²SCAN+rVV10, 0.35 (39%) in optB88-vdW and 0.16 (18%) in RPBE. On average rev-vdW-DF2 put the 7 from the gas 0.56 eV (77%) too low, the 5 splittings on the surface 0.29 eV (31%) too low and the 3 recombinations 0.28 eV (22%) too high. In rev-vdW-DF2, 29 differences between them of over 0.2 eV (0.87 on average) were 58% off, and 86% had the right sign. So rev-vdW-DF2 missed our pass mark (0.2 eV and 25%, with differences under 50% off and 85% right in sign). RPBE met it. Trends between faces are barely tested. No measured case had a halogen, a precursor or a large ligand, or was on Mo or a silicide.", "That check is of clean faces. Among spectators only two values were checked, water's binding among O on Ru and CO's barrier to burning among O on Rh (with 0.44 of a layer, against the measured 0.5), and the mean absolute error was 0.18 eV (20% of the mean size) in rev-vdW-DF2, 0.33 (37%) in r²SCAN+rVV10, 0.18 (21%) in optB88-vdW and 0.27 (30%) in RPBE. These are too few for a pass.", "A lower arrangement may exist. A fragment that is no step's reactant has seldom had such a start.", "Of 161 random states and tops on covered faces, a search twice as long from another seed found one lower by over 0.1 eV for 29 (18%), by 1.12 eV at most, and only a higher one for 25. It found one for 1 of the 2 that had none.", "In 14 random cases with no spin in the narrower cells, VASP's r²SCAN+rVV10 gave the saddles' heights over their two ends within 0.008 eV of this program's on average (1.0% of their mean size), and 0.04 eV at worst."], "outcome": "The top is a saddle that was converged on DFT's forces, with a negative curvature along its mode. DFT relaxations from its two sides gave the structures before and after it. Those could stop at 0.05 eV/Å, so either may be a shelf and no true minimum.", "top_above_the_reactants_eV": {"covered": {"rev-vdW-DF2": 0.07, "r²SCAN+rVV10": 0.13, "optB88-vdW": 0.12, "RPBE": -0.1, "range": "0.23 eV, 219% of their mean size (0.06 eV without RPBE)"}, "clean": {"rev-vdW-DF2": 0.11, "r²SCAN+rVV10": 0.07, "optB88-vdW": 0.12, "RPBE": 0.13}}, "top_above_the_free_molecule_eV": {"covered": {"rev-vdW-DF2": -0.44, "r²SCAN+rVV10": -0.6, "optB88-vdW": -0.33, "RPBE": -0.19, "range": "0.41 eV, 105% of their mean size (0.27 eV without RPBE)", "signs": "agree"}, "clean": {"rev-vdW-DF2": -0.5, "r²SCAN+rVV10": -0.69, "optB88-vdW": -0.42, "RPBE": -0.28}}, "top_above_the_products_eV": {"covered": {"rev-vdW-DF2": 0.65, "r²SCAN+rVV10": 0.64, "optB88-vdW": 0.64, "RPBE": 0.64, "range": "0.01 eV, 2% of their mean size (0.01 eV without RPBE)"}, "clean": {"rev-vdW-DF2": 0.78, "r²SCAN+rVV10": 0.82, "optB88-vdW": 0.79, "RPBE": 0.77}}, "reaction_energy_eV": {"covered": {"rev-vdW-DF2": -0.58, "r²SCAN+rVV10": -0.51, "optB88-vdW": -0.53, "RPBE": -0.74, "range": "0.23 eV, 39% of their mean size (0.07 eV without RPBE)", "signs": "agree"}, "clean": {"rev-vdW-DF2": -0.68, "r²SCAN+rVV10": -0.75, "optB88-vdW": -0.67, "RPBE": -0.64}}, "rise_of_the_top_from_the_clean_face_eV": {"rev-vdW-DF2": 0.06, "r²SCAN+rVV10": 0.09, "optB88-vdW": 0.09, "RPBE": 0.09, "range": "0.03 eV, of values near zero (0.03 eV without RPBE)", "signs": "agree"}, "entrance": "PET-MAD pressed the molecule through the layer onto the slab and lifted it off in several ways, and DFT relaxed only the highest point of the lowest one or two, with the height of its centre held and springs that keep its bonds from stretching far, which can raise it. A point whose layer then moved by over 0.8 Å is passed over, so the easiest way in may be lower. It lay 6.5 Å from the slab, and at -0.03 eV against the free molecule in rev-vdW-DF2. So no clear barrier over the gas was seen, but the potential may hide one further in. The layer moved by up to 0.5 Å in that relaxation, so a point further in may lie higher.", "rates": {"about": "By transition-state theory, at kT/h over the highest in free energy of the top and the two sides, with no tunnelling, diffusion or count of equivalent paths. Where two fragments meet, a constant is per site, and is to be multiplied by both coverages. The adsorbate's atoms vibrate harmonically on a rigid slab, with imaginary modes and those under 50 cm⁻¹ raised to that, which understates the entropy of what is loosely bound. They leave out the layer's own vibrations and the entropy of its arrangements.", "°C": [200, 300, 400], "forward": {"rev-vdW-DF2_zero_point_change_to_the_top_eV": -0.07, "rev-vdW-DF2_prefactor_over_the_top_at_300_°C_per_s": "7.1e+12", "log10_rate_constant_per_s": {"rev-vdW-DF2": [12.8, 12.9, 12.9], "r²SCAN+rVV10": [12.2, 12.4, 12.5], "optB88-vdW": [12.4, 12.5, 12.6], "RPBE": [13.0, 13.1, 13.1], "range": [0.8, 0.7, 0.6], "range_without_RPBE": [0.6, 0.5, 0.4]}}, "backward": {"rev-vdW-DF2_zero_point_change_to_the_top_eV": -0.03, "rev-vdW-DF2_prefactor_over_the_top_at_300_°C_per_s": "2.4e+13", "log10_rate_constant_per_s": {"rev-vdW-DF2": [6.7, 8.0, 8.8], "r²SCAN+rVV10": [6.8, 8.0, 8.9], "optB88-vdW": [6.8, 8.0, 8.9], "RPBE": [5.1, 6.7, 7.9], "range": [1.7, 1.3, 1.0], "range_without_RPBE": [0.1, 0.0, 0.1]}}, "from_the_gas": {"about": "Of an ideal gas that is trapped at every collision, and then either leaves or takes this step, on 15 sites a nm². It assumes a free way to where the path begins, which may be a ready hole in the layer, so the real chance may be orders of magnitude lower.", "collisions_per_site_and_s_at_10_Pa": [57000.0, 52000.0, 48000.0], "log10_chance_per_collision_if_the_way_in_is_free": {"rev-vdW-DF2": [0.0, 0.0, 0.0], "r²SCAN+rVV10": [0.0, 0.0, 0.0], "optB88-vdW": [0.0, 0.0, 0.0], "RPBE": [-1.3, -1.3, -1.2], "range": [1.3, 1.3, 1.2], "range_without_RPBE": [0.0, 0.0, 0.0]}}}, "in_rev-vdW-DF2": {"apart": {"H2*": "H to 1 Ru (×2)", "H*": "H to 3 Ru"}, "along_the_path": {"before": {"eV_against_the_top_on_the_structures_mesh": -0.03, "parting_H1–H2_Å": 0.91, "bonded": "H to 1 Ru (×2)"}, "top": {"eV_against_the_top_on_the_structures_mesh": 0.0, "parting_H1–H2_Å": 1.09, "bonded": "H to 1 Ru (×2)"}, "after": {"eV_against_the_top_on_the_structures_mesh": -0.3, "parting_H1–H2_Å": 2.24, "bonded": "H to 1 Ru; H to 3 Ru"}}, "at_the_top": {"bonds_to_the_slab_Å": {"H1–Ru(s)": [1.67], "H2–Ru(s)": [1.7]}, "bader_charge_e": -0.08, "bader_charges_e": {"H1": -0.05, "H2": -0.03}, "work_function_eV": {"the_layer_alone": 3.75, "with_it": 3.68}, "wavenumbers_cm-1": "610i 315 422 452 1776 1923", "to_the_nearest_spectators_Å": ["H1–C(l) 2.72", "H1–O(l) 2.83", "H1–O(l) 2.84"], "structure_Å": "H1 0.00 0.00 0.82; H2 0.66 0.65 0.23; Ru(s) -0.33 -0.27 -0.80; C(l) 1.42 0.74 3.01; O(l) -1.29 2.47 1.29; O(l) -0.72 -2.51 1.92"}}, "notes": ["Some of the clean face's values are from a cell of another width.", "Where a top lies below the reactants or the products, the barrier is only the rise to the higher of those."], "doubts": ["Some of these results are doubtful; see the notes after them."], "notes_on_the_results": {"doubts": ["On PET-MAD 6 of 56 starts of H2* broke up, so it may split where it reaches the slab, as most of those starts put it in a ready hole in the layer. Its state is only the lowest that stayed whole.", "On PET-MAD 29 of 40 starts of H2* on the clean face broke up, so it may split as it lands. Its state is only the lowest that stayed whole."]}, "run_times": ["a search for a fragment's layers with the learned potential PET-MAD (240 atoms): 7,437 s on 16 vCPUs (AMD EPYC).", "anneals by molecular dynamics, and relaxations with a learned potential, and not DFT (156 atoms): 114 s on one shared H100.", "relaxations with a learned potential, and not DFT (156 atoms): 3 s on one shared H100.", "rev-vdW-DF2 relaxation of a slab in our DFT code, 4 runs (156 atoms): 594 to 1,517 s each on 16 vCPUs (AMD EPYC).", "rev-vdW-DF2 single point on a slab in our DFT code, with a search for lower electronic states, 4 runs (156 to 158 atoms): 180 to 2,216 s each on 16 vCPUs (AMD EPYC, Intel Xeon).", "a search for a fragment's poses with the learned potential PET-MAD (102 atoms): 306 s on 16 vCPUs (AMD EPYC).", "a search for a step's saddles with the learned potential PET-MAD, 2 runs (102 to 158 atoms): 1,386 to 2,323 s each on 16 vCPUs (AMD EPYC).", "a search for a fragment's poses among spectators with the learned potential PET-MAD (158 atoms): 3,405 s on 16 vCPUs (Intel Xeon).", "rev-vdW-DF2 search for a saddle and its ends in our DFT code, with the learned potential PET-MAD choosing the steps (158 atoms): 1,447 s on 16 vCPUs (AMD EPYC).", "r²SCAN+rVV10 single point on a slab in our DFT code, with a search for lower electronic states, 2 runs (156 to 158 atoms): 508 to 917 s each on 16 vCPUs (AMD EPYC, Intel Xeon).", "optB88-vdW single point on a slab in our DFT code, with a search for lower electronic states, 2 runs (156 to 158 atoms): 105 to 122 s each on 16 vCPUs (Intel Xeon).", "RPBE single point on a slab in our DFT code, with a search for lower electronic states, 2 runs (156 to 158 atoms): 85 to 102 s each on 16 vCPUs (AMD EPYC, Intel Xeon).", "rev-vdW-DF2 force constants of an adsorbate by finite differences in our DFT code (158 atoms): 853 s on 16 vCPUs (Intel Xeon)."]}